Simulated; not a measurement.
{"series": "The ions of Mo(O2CH)ₙ, in the gas", "what_changes": "the number of O2CH ligands, n", "about": "These values are gathered from the members' own records, and the series may have further members that aren't given here. A pair of members is compared in the methods that have both. The methods disagree on it if two put it in opposite orders, each by more than any stated margin, and it's otherwise too close to tell if one is within that margin. Signs are counted likewise. A percentage is null where the mean size is within the margin. Agreement between methods doesn't show that they're right.", "quantities": [{"quantity": "the vertical ionisation energy, in eV", "methods_and_checks": ["Single points in PySCF, in a triple-zeta basis with diffuse functions (quadruple zeta for CCSD(T)), on ωB97X-D3(BJ) structures, with a shared spin–orbit shift and, unless the value is vertical, zero-point energy. A member may never have been made. The check that follows covers only the members that are marked as within it. On 24 measured vertical ionisation energies of transition metals' compounds (d⁰ and d¹⁰ halides and oxides, metallocenes and two carbonyls), ωB97M-V is off by a mean of 0.22 eV (2.3%), which passes the limit of 5% that was set beforehand, as do its trends."], "members": [{"member": "Mo(O2CH)", "ωB97M-V": 7.48, "PBE0-D3(BJ)": 7.59, "r²SCAN-D4": 7.67, "B2GP-PLYP-D3(BJ)": 7.49, "CCSD(T)": 7.57}, {"member": "Mo(O2CH)2", "ωB97M-V": 8.52, "PBE0-D3(BJ)": 8.61, "r²SCAN-D4": 8.65, "B2GP-PLYP-D3(BJ)": 8.63, "CCSD(T)": 8.71}, {"member": "Mo(O2CH)3", "ωB97M-V": 8.87, "PBE0-D3(BJ)": 8.78, "r²SCAN-D4": 8.57, "B2GP-PLYP-D3(BJ)": 8.79}], "agreement": {"margin": 0.05, "all methods": {"on_each_member's_sign": {"agree": 3, "disagree": 0}, "on_each_pair's_order": {"agree": 2, "disagree": 1}}, "PBE0-D3(BJ) against ωB97M-V": {"on_each_member's_sign": {"agree": 3, "disagree": 0}, "on_each_pair's_order": {"agree": 3, "disagree": 0}, "mean_difference": 0.0367, "mean_absolute_difference_as_percent_of_the_mean_size": 1.2, "mean_absolute_difference_in_changes_between_members_as_percent_of_their_mean_size": 14.4}, "r²SCAN-D4 against ωB97M-V": {"on_each_member's_sign": {"agree": 3, "disagree": 0}, "on_each_pair's_order": {"agree": 2, "disagree": 1}, "mean_difference": 0.00667, "mean_absolute_difference_as_percent_of_the_mean_size": 2.5, "mean_absolute_difference_in_changes_between_members_as_percent_of_their_mean_size": 35.3}, "B2GP-PLYP-D3(BJ) against ωB97M-V": {"on_each_member's_sign": {"agree": 3, "disagree": 0}, "on_each_pair's_order": {"agree": 3, "disagree": 0}, "mean_difference": 0.0133, "mean_absolute_difference_as_percent_of_the_mean_size": 0.8, "mean_absolute_difference_in_changes_between_members_as_percent_of_their_mean_size": 13.7}, "CCSD(T) against ωB97M-V": {"on_each_member's_sign": {"agree": 2, "disagree": 0}, "on_each_pair's_order": {"agree": 1, "disagree": 0}, "mean_difference": 0.14, "mean_absolute_difference_as_percent_of_the_mean_size": 1.8, "mean_absolute_difference_in_changes_between_members_as_percent_of_their_mean_size": 9.6}}}, {"quantity": "the adiabatic ionisation energy, in eV", "methods_and_checks": ["Single points in PySCF, in a triple-zeta basis with diffuse functions (quadruple zeta for CCSD(T)), on ωB97X-D3(BJ) structures, with a shared spin–orbit shift and, unless the value is vertical, zero-point energy. A member may never have been made. Each ion has the lowest form that any start reached. Other isomers weren't searched for, and may lie lower. The check that follows covers only the members that are marked as within it. On 23 measured adiabatic ionisation energies of transition metals' compounds (small oxides, carbonyls, Cp compounds and three monofluorides), ωB97M-V is off by a mean of 0.22 eV (2.9%), which passes the limit of 5% that was set beforehand, as do its trends."], "members": [{"member": "Mo(O2CH)", "ωB97M-V": 6.71, "PBE0-D3(BJ)": 6.78, "r²SCAN-D4": 6.85, "B2GP-PLYP-D3(BJ)": 6.71, "CCSD(T)": 6.74}, {"member": "Mo(O2CH)2", "ωB97M-V": 7.93, "PBE0-D3(BJ)": 7.92, "r²SCAN-D4": 7.83, "B2GP-PLYP-D3(BJ)": 7.95, "CCSD(T)": 8.02}, {"member": "Mo(O2CH)3", "ωB97M-V": 8.11, "PBE0-D3(BJ)": 8.03, "r²SCAN-D4": 7.89, "B2GP-PLYP-D3(BJ)": 8.05}], "agreement": {"margin": 0.05, "all methods": {"on_each_member's_sign": {"agree": 3, "disagree": 0}, "on_each_pair's_order": {"agree": 3, "disagree": 0}}, "PBE0-D3(BJ) against ωB97M-V": {"on_each_member's_sign": {"agree": 3, "disagree": 0}, "on_each_pair's_order": {"agree": 3, "disagree": 0}, "mean_difference": -0.00667, "mean_absolute_difference_as_percent_of_the_mean_size": 0.7, "mean_absolute_difference_in_changes_between_members_as_percent_of_their_mean_size": 10.7}, "r²SCAN-D4 against ωB97M-V": {"on_each_member's_sign": {"agree": 3, "disagree": 0}, "on_each_pair's_order": {"agree": 3, "disagree": 0}, "mean_difference": -0.06, "mean_absolute_difference_as_percent_of_the_mean_size": 2.0, "mean_absolute_difference_in_changes_between_members_as_percent_of_their_mean_size": 25.7}, "B2GP-PLYP-D3(BJ) against ωB97M-V": {"on_each_member's_sign": {"agree": 3, "disagree": 0}, "on_each_pair's_order": {"agree": 3, "disagree": 0}, "mean_difference": -0.0133, "mean_absolute_difference_as_percent_of_the_mean_size": 0.4, "mean_absolute_difference_in_changes_between_members_as_percent_of_their_mean_size": 5.7}, "CCSD(T) against ωB97M-V": {"on_each_member's_sign": {"agree": 2, "disagree": 0}, "on_each_pair's_order": {"agree": 1, "disagree": 0}, "mean_difference": 0.06, "mean_absolute_difference_as_percent_of_the_mean_size": 0.8, "mean_absolute_difference_in_changes_between_members_as_percent_of_their_mean_size": 4.9}}}, {"quantity": "the adiabatic electron affinity, in eV", "methods_and_checks": ["Single points in PySCF, in a triple-zeta basis with diffuse functions (quadruple zeta for CCSD(T)), on ωB97X-D3(BJ) structures, with a shared spin–orbit shift and, unless the value is vertical, zero-point energy. A member may never have been made. Each ion has the lowest form that any start reached. Other isomers weren't searched for, and may lie lower. The check that follows covers only the members that are marked as within it. On 36 measured adiabatic electron affinities of transition metals' compounds (mostly oxides and carbonyls, with only two halides), ωB97M-V is off by a mean of 0.20 eV (9.8%), which passes the limit of 12% that was set beforehand, as do its trends."], "members": [{"member": "Mo(O2CH)", "note": "The quintet of Mo(O2CH)⁻ lies too close to its septet to be sure of its spin.", "ωB97M-V": 0.98, "PBE0-D3(BJ)": 1.02, "r²SCAN-D4": 1.05, "B2GP-PLYP-D3(BJ)": 0.96, "CCSD(T)": 1.08}, {"member": "Mo(O2CH)2", "note": "Mo(O2CH)2⁻ has 2 stretched or broken Mo–O bonds (3.10 Å). So this value isn't comparable with an intact ion's. The quartet of Mo(O2CH)2⁻ lies too close to its sextet to be sure of its spin.", "ωB97M-V": 0.59, "PBE0-D3(BJ)": 0.73, "r²SCAN-D4": 0.74, "B2GP-PLYP-D3(BJ)": 0.66, "CCSD(T)": 0.63}, {"member": "Mo(O2CH)3", "ωB97M-V": 1.18, "PBE0-D3(BJ)": 1.25, "r²SCAN-D4": 1.12, "B2GP-PLYP-D3(BJ)": 1.26}], "agreement": {"margin": 0.05, "all methods": {"on_each_member's_sign": {"agree": 3, "disagree": 0}, "on_each_pair's_order": {"agree": 3, "disagree": 0}}, "PBE0-D3(BJ) against ωB97M-V": {"on_each_member's_sign": {"agree": 3, "disagree": 0}, "on_each_pair's_order": {"agree": 3, "disagree": 0}, "mean_difference": 0.0833, "mean_absolute_difference_as_percent_of_the_mean_size": 9.1, "mean_absolute_difference_in_changes_between_members_as_percent_of_their_mean_size": 16.9}, "r²SCAN-D4 against ωB97M-V": {"on_each_member's_sign": {"agree": 3, "disagree": 0}, "on_each_pair's_order": {"agree": 3, "disagree": 0}, "mean_difference": 0.0533, "mean_absolute_difference_as_percent_of_the_mean_size": 10.2, "mean_absolute_difference_in_changes_between_members_as_percent_of_their_mean_size": 35.6}, "B2GP-PLYP-D3(BJ) against ωB97M-V": {"on_each_member's_sign": {"agree": 3, "disagree": 0}, "on_each_pair's_order": {"agree": 3, "disagree": 0}, "mean_difference": 0.0433, "mean_absolute_difference_as_percent_of_the_mean_size": 6.2, "mean_absolute_difference_in_changes_between_members_as_percent_of_their_mean_size": 16.9}, "CCSD(T) against ωB97M-V": {"on_each_member's_sign": {"agree": 2, "disagree": 0}, "on_each_pair's_order": {"agree": 1, "disagree": 0}, "mean_difference": 0.07, "mean_absolute_difference_as_percent_of_the_mean_size": 8.9, "mean_absolute_difference_in_changes_between_members_as_percent_of_their_mean_size": 15.4}}}, {"quantity": "the peak of the total cross section for ionisation by electrons, in Å²", "methods_and_checks": ["The binary-encounter-Bethe (BEB) model, on PySCF's Hartree–Fock orbitals with its threshold moved to DFT's ionisation energy, or on G₀W₀'s levels from ωB97X-D3(BJ). Both have core potentials beyond Ne. On 1 measured peak cross section of a transition metal's compound, BEB on Hartree–Fock's levels is off by 0.30 Å² (2.0%), but that is too few to judge."], "members": [{"member": "Mo(O2CH)", "BEB on Hartree–Fock's levels": 9.75, "BEB on G₀W₀'s levels": 11.8}, {"member": "Mo(O2CH)2", "BEB on Hartree–Fock's levels": 13.1, "BEB on G₀W₀'s levels": 15.6}, {"member": "Mo(O2CH)3", "BEB on Hartree–Fock's levels": 16.6, "BEB on G₀W₀'s levels": 20.1}], "agreement": {"BEB on G₀W₀'s levels against BEB on Hartree–Fock's levels": {"on_each_member's_sign": {"agree": 3, "disagree": 0}, "on_each_pair's_order": {"agree": 3, "disagree": 0}, "mean_difference": 2.68, "mean_absolute_difference_as_percent_of_the_mean_size": 20.4, "mean_absolute_difference_in_changes_between_members_as_percent_of_their_mean_size": 21.2}}}, {"quantity": "the mean static electronic polarisability, in Å³", "methods_and_checks": ["ωB97M-V without its VV10 term, in PySCF, with all electrons in x2c-TZVPPall and diffuse functions. The polarisability is the electronic part alone, from the dipole in small static fields. The check that follows covers only the members that are marked as within it. On 16 measured polarisabilities (of hydrides, halides, three metallocenes and OsO4), ωB97M-V is off by a mean of 0.31 Å³ (3.6%), which passes the limit of 6% that was set beforehand, as do its trends."], "members": [{"member": "Mo(O2CH)", "ωB97M-V": 11.1}, {"member": "Mo(O2CH)2", "ωB97M-V": 10.3}, {"member": "Mo(O2CH)3", "ωB97M-V": 12.5}]}]}